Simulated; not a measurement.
{"formula": "CaSnSiO5", "space_group": "C2/c", "property": "the electronic and static permittivities, Born charges and optical vibrations at Γ", "method": {"name": "a repeat of the dielectric response, starting from the crystal as relaxed in r²SCAN", "program": "VASP 6.6.1", "run_in": "r²SCAN", "the_first_calculation_was_run_in": "r²SCAN", "as_run": ["VASP calculated the response to a field from finite fields, and the vibrations at Γ from displacements in r²SCAN, for the crystal as our DFT code relaxed it."], "by_quantity": ["birefringence: r²SCAN, of the electrons alone, at long wavelengths; in size", "refractive index: r²SCAN, of the electrons alone, at long wavelengths"], "the_first_calculation_in_general": "Perturbation theory gives the electronic permittivity and, except in most magnets, the Born charges. Where it can't take the ground state's functional, another stands in. Harmonic vibrations give the ions' part. Against measurements, r²SCAN's electronic permittivity was typically 5% off (HSE06's 2%), at worst 31% high or 66% low, and the top frequency 3%. Across 120 crystals, r²SCAN's static permittivity was typically 4% off below 20, and 21% above. Our DFT code gives the electrons' response and force constants. A repeat uses VASP. Our own scripts take slopes where runs give only forces or Berry phases, impose symmetry and sum rules, find the modes, and apply Gonze and Lee's formulas.", "caveats": ["VASP's response to a field is on a fixed k-mesh, and unlike our DFT code's has no test of its own error."]}, "notes": ["VASP calculated the response to a field from finite fields, and the vibrations at Γ from displacements in r²SCAN, for the crystal as our DFT code relaxed it.", "VASP's response to a field is on a fixed k-mesh, and unlike our DFT code's has no test of its own error. We set its finite fields up to 2.5 times as strong as those from which VASP warns of tunnelling."], "caution": "Some of these results are doubtful; see the notes after them.", "structure": {"cell": {"a": 6.696, "b": 8.902, "c": 7.172, "beta": 113.5}, "sites": [["Ca", "4e", 0, 0.3369, 0.25], ["Sn", "4a", 0, 0, 0], ["Si", "4e", 0, 0.6813, 0.25], ["O", "4e", 0, 0.0876, 0.25], ["O", "8f", 0.1093, 0.2131, 0.628], ["O", "8f", 0.1752, 0.4334, 0.9123]], "relaxed_in": "r²SCAN", "starting_structure": "a measured one from the Crystallography Open Database"}, "values": {"electronic_permittivity": 3.21, "static_permittivity": 17.8, "refractive_index": 1.791, "birefringence": 0.048, "lowest_optical_vibration_at_Γ_in_cm⁻¹": 17, "highest_vibration_at_Γ_without_the_longitudinal_shift_in_cm⁻¹": 959, "highest_vibration_at_Γ_with_the_longitudinal_shift_in_cm⁻¹": 1005}, "notes_on_the_results": {"notes": ["Electronic permittivity ε∞, with the ions held: 3.30 along b, and from 3.13 to 3.20 in the plane of a and c, with a mean of 3.21. Well below the gap and above the vibrations, the mean gives a refractive index of 1.791, and the birefringence is 0.048.", "Born charges in e, as means over directions: Ca +2.46 (principal values +2.14, +2.46 and +2.80), Sn +4.13, Si +3.22 (principal values +2.97, +3.16 and +3.55), O1 −1.95 (principal values −2.55, −1.98 and −1.31), O2 −1.96 (principal values −2.68, −1.68 and −1.50), O3 −1.98 (principal values −2.85, −1.67 and −1.41).", "Static permittivity, with the ions free and the cell held: 8.59 along b, and from 10.2 to 34.7 in the plane of a and c, with a mean of 17.8. Of the 14.6 that the ions add to the mean, 8.89 comes from the vibration at 49 cm⁻¹ (kinetic energy 80% Ca and 14% Sn). The polar vibrations' mean frequency, weighted by what each adds and taken over inverse squares, is 63 cm⁻¹.", "Optical vibrations at Γ, without the longitudinal shift, run from 17 to 959 cm⁻¹, and number 45. The lowest one's kinetic energy is 80% Ca and 19% O, and the highest one's 68% O and 32% Si. With the field that a long polar wave brings, the highest frequency in any direction is 1005 cm⁻¹, and that vibration's kinetic energy is 57% O and 41% Si.", "The lowest frequency is too near zero to tell whether the crystal would distort, since for such a vibration a real one under 20 cm⁻¹ can't be told from an imaginary one."], "on_the_method": {"caveats": ["The lowest frequency is too near zero to tell whether the crystal would distort, since for such a vibration a real one under 20 cm⁻¹ can't be told from an imaginary one."]}}, "run_times": {"this_calculation": ["VASP, r²SCAN finite-field permittivity and Born charges with their ground state (16 atoms, 48 k-points): 24 min on 16 vCPUs (Intel Xeon).", "VASP, r²SCAN forces in one displaced cell for Γ phonons, 27 runs (16 atoms, 48 k-points): 68 s to 3.3 min each on 16 vCPUs, summing to 57 min.", "Together these used 22 vCPU-hours."]}}